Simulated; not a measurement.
{"formula": "K2UGeTe4", "space_group": "P2/m", "property": "refractive index and optical absorption", "method": {"name": "r²SCAN+rVV10 by independent particles, moved to HSE06's gap, without excitons, local fields, phonons or spin–orbit coupling", "program": "dft", "known_error": "We have no test on magnets, and in our tests on 54 other crystals with direct gaps over 1.2 eV, it missed the refractive index measured below the gap by 3% on average."}, "notes": ["Spin–orbit coupling, which is left out, splits a partly filled f shell, and may change the gap and this spectrum markedly.", "The onsets share the error of HSE06's gap. We have no test on such magnets, and in our tests on four magnetic dioxides of actinides HSE06 missed the measured gap by 0.3 eV on average.", "The remaining notes are on the crystal's structure and ground state.", "A partly filled 5f shell has several states in r²SCAN, and a calculation can end in one that is up to 0.1 eV per atom above the lowest, with another gap and another ranking of the magnetic orders.", "The ground state's moments on uranium are the spins alone, without the orbital moments that spin–orbit coupling brings. The real moments on uranium, and their order, may be quite different, or they may vanish.", "The ground state's two gaps alone don't show whether spin–orbit coupling has inverted the bands.", "With spin–orbit coupling a gap in r²SCAN+rVV10 is usually too narrow, unless the bands are inverted, so it needn't be nearer the real one than the gap without.", "r²SCAN+rVV10 can choose the wrong magnetic order, or give one to a crystal that really has none."], "caution": "Some of these results are doubtful; see the notes after them.", "values": {"refractive_index_at_long_wavelengths": 2.78, "electronic_permittivity": 7.74, "refractive_index_at_589_nm": 3.34, "refractive_index_at_589_nm_by_polarisation": {"nearly perpendicular to the ab plane": 2.73, "at 4° from a": 3.48, "along b": 3.76}, "birefringence_at_long_wavelengths": 0.41, "birefringence_at_589_nm": 1.023, "abbe_number": null, "onset_of_direct_absorption_at_1_per_μm_eV": 1.94, "onset_above_band_gap_eV": 0.43, "onset_of_direct_absorption_at_10_per_μm_eV": 2.22, "direct_absorption_at_589_nm_per_μm": 5.3, "efficiency_of_an_ideal_solar_cell_0.5_μm_thick_by_direct_absorption_percent": 19.4}, "structure": {"cell": {"a": 7.735, "b": 4.488, "c": 8.368, "beta": 107.57}, "sites": [["K", "1a", 0, 0, 0], ["K", "1e", 0.5, 0.5, 0], ["U", "1f", 0, 0.5, 0.5], ["Ge", "1g", 0.5, 0, 0.5], ["Te", "2m", 0.2405, 0, 0.7081], ["Te", "2n", 0.2651, 0.5, 0.2986]], "relaxed_in": "r²SCAN+rVV10", "starting_structure": "a calculated one from the Alexandria database"}, "ground_state": {"method": "r²SCAN+rVV10", "program": "dft", "energy_above_hull_meV_per_atom": 38, "magnetic_order": "antiferromagnetic"}, "notes_on_the_results": {"notes": ["Every transition is moved up by 0.82 eV, which makes the least direct gap 1.55 eV, as in HSE06. The band gap in HSE06 is 1.51 eV, and without phonons nothing is absorbed between the two.", "The transition across r²SCAN+rVV10's least direct gap is forbidden or nearly so: its Kane energy 2|p|²/m is under 0.01 eV. The first transition at that point whose mean Kane energy is 1 eV or more lies 1.86 eV higher.", "Direct absorption that is under 1 per μm, but can still matter in a thick piece, begins at the least direct gap of 1.55 eV.", "Some polarisation reaches 1 per μm at 1.90 eV, and at 2.42 eV all of them do, a spread of 0.52 eV. The first polarisation lies along b and the last nearly perpendicular to the ab plane, 90° apart.", "Up to 9 eV, the mean ε₂, smoothed by 0.1 eV, has a peak of 14 at 3.6 eV.", "Light of 589 nm lies above the direct gap, so the index there is the real part of a complex one, which we haven't tested and which can change fast with the wavelength. The mean index rises by 0.1179 from 656 to 486 nm, for an Abbe number of 19.9, which doesn't count, since the crystal absorbs at or near those wavelengths.", "Sunlight (AM1.5G) offers 28.7 mA/cm² above the band gap of 1.51 eV, of which a film 500 nm thick on a mirror, with no reflection at its front, absorbs 17.6. With only the radiative loss of a perfect absorber with that gap, a film's efficiency would be 19.4%. That is as uncertain as the absorption near the edge.", "The shift exceeds the gap that it corrects, so the strength of the absorption near the edge is uncertain. Where that absorption is strong, the index is uncertain too, even at long wavelengths. In a magnet one shift for all transitions is crude, and those within an ion's own shell, which colour many such crystals, are missing. With uranium, spin–orbit coupling could lower the edge by anything from almost nothing to about 1.2 eV, and no value from this spectrum is corrected for that. If p, d or f levels of uranium and Te form a band edge, spin–orbit coupling mixes them, which can brighten a weak or forbidden transition, though not one that parity forbids, and can shrink the spread between polarisations. r²SCAN+rVV10 misplaces the f levels of uranium, so the transitions from or to them are unreliable.", "The remaining notes are on the crystal's structure and ground state.", "In r²SCAN+rVV10, a gap as narrow as this crystal's is often half the real one, or less."]}, "run_times": {"this_property": ["HSE06 single point with band energies (16 atoms, 18 k-points, bands at 9 k-points, spin-polarised): 14 min on 16 vCPUs (AMD EPYC).", "HSE06 single point with band energies (16 atoms, 18 k-points, bands at 9 k-points, spin-polarised): 33 min on 32 vCPUs (AMD EPYC).", "PBEsol+U single point, 2 runs (16 atoms, 6 k-points, spin-polarised): 34 to 63 s each on 4 vCPUs.", "PBEsol+U search for the lowest filling of the orbitals (16 atoms, 6 k-points, spin-polarised, light settings): 9.0 min on 4 vCPUs (Intel Xeon).", "r²SCAN+rVV10 single point with independent-particle optics, 2 runs (16 atoms, 72 k-points, spin-polarised): 2.4 min (1 k-point for the optics, 51 empty bands) and 19 min (119 empty bands, k·p interpolation between the k-points) on 16 vCPUs.", "Together these used 28 vCPU-hours."]}}